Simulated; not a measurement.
{"formula": "K2AgPuCl6", "space_group": "P2_1/c", "property": "orbital make-up of the electronic states", "method": {"name": "r²SCAN+U (U = 1 eV on Pu), with Löwdin's projections of the states", "program": "dft", "known_error": "We haven't tested it with a U on an f shell, and without a U another choice of orbitals often changes a share by 10 to 60% of itself, and typically moves a centre by 0.1 eV, or by 0.3 for an early metal's d and 0.7 for a metal's p."}, "notes": ["The DFT code projects the states on free atoms' orbitals, made orthogonal by Löwdin's method, and our own script averages over energy, so counts and shares are approximate.", "A shell's centre is the mean energy of the middle 80% of its filled states, over all its element's atoms, and its marks are the means around their 10% and 90% points. Its count includes its share of the bonds, so a formally empty shell has one too.", "Energies are from the valence-band top, and states are counted down to −12 eV, or −17 for K 3p, Pu 6d and Cl 3p. A shell may have gaps between its marks, so its centre is a mean and needn't be a level. Weight in a distant band can pull a mark far out, and the centre too.", "The U lowers the filled states of the shell that it acts on and raises the empty ones, so these figures depend on its size.", "In reality the 5f states of Pu are much changed by spin–orbit coupling and by correlation, which are left out, so their figures are only a rough guide.", "The shares of the highest filled and the lowest empty state are means over any states that are degenerate with them. Those within 0.3 eV can differ, since a flatter band nearby can outweigh that state.", "The rest of the states lies in shells that aren't named, such as most elements' outer s, or in no orbital, as between the atoms. Most metals' empty p shells aren't projected on, so their neighbours' counts and shares take in part of that weight.", "The d shell of Pu is wide enough to take in part of the neighbours' states, so its weight in the filled states can be too high.", "The remaining notes are on the crystal's structure and ground state.", "With spin–orbit coupling a gap in r²SCAN+U is usually too narrow, so it needn't be nearer the real one than the gap without.", "r²SCAN+U can choose the wrong magnetic order, or give one to a crystal that really has none."], "caution": "The crystal's structure or ground state is in some doubt; see the notes after the results.", "values": {"filled_shells": {"K 3p": {"electrons_per_atom": 6.0, "centre_eV": -12.84, "lower_mark_eV": -12.9, "upper_mark_eV": -12.8}, "Ag 4d": {"electrons_per_atom": 9.9, "centre_eV": -1.99, "lower_mark_eV": -3.6, "upper_mark_eV": -0.8}, "Pu 6d": {"electrons_per_atom": 1.8, "centre_eV": null, "lower_mark_eV": null, "upper_mark_eV": -2.3}, "Pu 5f": {"electrons_per_atom": 5.2, "centre_eV": -0.52, "lower_mark_eV": -2.2, "upper_mark_eV": 0.0}, "Cl 3p": {"electrons_per_atom": 5.5, "centre_eV": -2.81, "lower_mark_eV": -3.9, "upper_mark_eV": -1.7}}, "shares_within_0.3_eV_of_the_valence_band_top_percent": {"Pu 5f": 88, "Cl 3p": 9, "Ag 4d": 2, "the rest": 1}, "shares_within_0.3_eV_of_the_conduction_band_bottom_percent": {"Pu 5f": 92, "Cl 3p": 6, "the rest": 2}, "shares_of_the_highest_filled_state_percent": {"Pu 5f": 94, "Cl 3p": 4, "Ag 4d": 2, "the rest": 1}, "shares_of_the_lowest_empty_state_percent": {"Pu 5f": 92, "Cl 3p": 4, "the rest": 4}, "other_spins_edge_below_the_valence_band_top_eV": 0.62, "other_spins_edge_above_the_conduction_band_bottom_eV": 1.64, "top_and_bottom_have_opposite_spins": false}, "structure": {"cell": {"a": 7.208, "b": 7.698, "c": 12.464, "beta": 123.75}, "sites": [["K", "4e", 0.2179, 0.0793, 0.7469], ["Ag", "2a", 0, 0, 0], ["Pu", "2d", 0.5, 0, 0.5], ["Cl", "4e", 0.1409, 0.1917, 0.4468], ["Cl", "4e", 0.2565, 0.6998, 0.4458], ["Cl", "4e", 0.3589, 0.0322, 0.2485]], "relaxed_in": "r²SCAN+U (U = 1 eV on Pu)", "starting_structure": "a calculated one from the Alexandria database"}, "ground_state": {"method": "r²SCAN+U", "program": "dft", "energy_above_hull_meV_per_atom": 30, "magnetic_order": "ferromagnetic", "kind_of_order_is_decided_in_this_method": false}, "notes_on_the_results": {"notes": ["Part of Pu 6d lies far down, among the s bands, which pull its lower mark down to −15.0 eV, and can pull its centre too, which comes out at −5.95 eV, so neither is given as a value.", "The highest energy at which K 3p holds most of the states is −12.77 eV, and the next band begins 8.20 eV above that.", "The remaining notes are on the crystal's structure and ground state.", "The ground state's moments on plutonium are the spins alone, without the orbital moments that spin–orbit coupling brings. The real moments on plutonium, and their order, may be quite different, or they may vanish.", "The magnetic order is undecided, since the lowest states are too close to rank with confidence. The spins lie 7.2 Å or more apart and hardly couple, so they would be paramagnetic at all but the lowest temperatures.", "The electrons with a U may settle in several states, and this is the lowest that a search found in this cell."]}, "run_times": {"this_property": ["r²SCAN+U single point with density of states (20 atoms, 48 k-points, 384-point k-mesh for the density of states, spin-polarised): 4.4 min on 16 vCPUs (Intel Xeon)."]}}